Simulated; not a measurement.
{"fragment": "HCOOH", "formula": "CH2O2", "covered_by": "Me-amd*, 4 in the cell, or 2.5 a nm²", "abbreviations": {"Me-amd": "N,N'-dimethylacetamidinate, C4H9N2"}, "face": "Rh(111)", "about": "Part of a network of reactions for the thermal atomic layer deposition of Rh on itself. The slab was cut from the crystal at rev-vdW-DF2's lattice (a = 3.811 Å), and is 6.6 Å thick, with its lowest 50% of atoms held. In rev-vdW-DF2's tests of this slab with Cl, CO and an adatom, a finer k-mesh than the energies' moved an energy of adsorption by up to 0.01 eV (0.6%), a wider cell (where the site was the same) by 0.04 eV (2.1%), and more held layers by 0.06 eV (3.0%), where the percentages are of those energies' mean size. The clean slab has no moment in rev-vdW-DF2, but r²SCAN+rVV10 has a magnetic state that is 3 meV an atom lower, which isn't used.", "method": "Plane-wave PAW DFT in our DFT code. rev-vdW-DF2 made the structures and vibrations, from starts that learned potentials proposed, and r²SCAN+rVV10, optB88-vdW and RPBE are single points on those structures. optB88-vdW is close kin to rev-vdW-DF2, so their agreement shows little. RPBE has no dispersion, so it binds large fragments too weakly, to the slab and to each other. A star marks what is adsorbed. Energies are electronic, with no zero-point energy unless they say so. PET-MAD ran with D3 dispersion. The slab is Rh100, with its lowest 50 atoms held, in a cell of 1.57 nm² by 25 Å, with a dipole correction. Its k-mesh is 2×2 shifted for structures and 3×3 for energies, which are extrapolated from a Gaussian smearing of 0.2 eV. Each energy had a search for lower electronic states. rev-vdW-DF2's also tested for a magnet, and the other methods have spin only where it found one. In a bond or a structure the slab's atoms are marked (s) and the layer's (l), and z is from the slab's highest atom under the layer alone. Atoms count as bonded within 1.22 times the sum of their covalent radii plus 0.1 Å, and hollows of different stacking aren't told apart. Wavenumbers are with the slab held still, so by the reduced mass the stretch of a bond to one of its atoms is too low, by up to about half where that atom is much the lighter. The layer is held still too, so the stretch of a heavy atom's bond to one of its light atoms can be several times too low. The layer's copies are spectators, and whatever the equation names is added to them. Every structure has that same count, which stay whole on the slab but are arranged anew, and its energy is taken against the layer alone, as its own search arranged it, which needn't be the lowest way. What is added can squeeze the spectators into the rest of a small cell, which can cost more than on a wide face at this coverage. Only a metal atom that is added, bare or in a complex, may bond to spectators, and not if one of its ligands is their like. Any other bond to one counts as another species, and so as another step. Whether such a layer would form, or last at a process's temperature, isn't tested here.", "the_layer_alone_in_rev-vdW-DF2": {"copies_by_their_bonds": {"N to 1 Rh (×2)": 4}}, "known_errors": ["Against 9 binding energies of H, O and small molecules on Ru, Rh and Ir, derived from measurements, the mean absolute error was 0.33 eV (29% of the mean size) in rev-vdW-DF2, 0.49 (43%) in r²SCAN+rVV10, 0.33 (29%) in optB88-vdW and 0.29 (25%) in RPBE. In rev-vdW-DF2, all of them were too strong. RPBE's error is mostly that of NH₃ and two alkanes, which it binds too weakly or not at all. In rev-vdW-DF2, 7 differences between them of over 0.2 eV (0.61 on average) were 25% off, and 100% had the right sign. So rev-vdW-DF2 missed our pass mark (0.2 eV and 25%, with differences under 50% off and 85% right in sign). Trends between faces are barely tested. No measured case had a halogen, a precursor or a large ligand, or was on Mo or a compound.", "That check is of clean faces. Among spectators only two values were checked, water's binding among O on Ru and CO's barrier to burning among O on Rh (with 0.44 of a layer, against the measured 0.5), and the mean absolute error was 0.18 eV (20% of the mean size) in rev-vdW-DF2, 0.33 (37%) in r²SCAN+rVV10, 0.18 (21%) in optB88-vdW and 0.27 (30%) in RPBE. These are too few for a pass.", "A lower arrangement may exist. A fragment that is no step's reactant has seldom had such a start.", "Of 161 random states and tops on covered faces, a search twice as long from another seed found one lower by over 0.1 eV for 29 (18%), by 1.12 eV at most, and only a higher one for 25. It found one for 1 of the 2 that had none.", "In 14 random cases with no spin in the narrower cells, VASP's r²SCAN+rVV10 gave the saddles' heights over their two ends within 0.008 eV of this program's on average (1.0% of their mean size), and 0.04 eV at worst."], "search": "The learned potential PET-MAD relaxed 73 starts, and then 32 changes to the lowest. Another learned potential relaxed the lowest again. DFT relaxed 4 of the proposed structures.", "reaction": "HCOOH(g) → HCOOH*", "its_energy_eV": {"covered": {"rev-vdW-DF2": -0.89, "r²SCAN+rVV10": -0.99, "optB88-vdW": -0.99, "RPBE": -0.19, "range": "0.80 eV, 105% of their mean size (0.10 eV without RPBE)", "signs": "agree"}}, "in_rev-vdW-DF2": {"bonded": "no bond to the slab", "bonds_to_the_slab_Å": "none, and the nearest contact is 2.55 Å", "own_bonds_Å": {"O1–C2": 1.21, "C2–H3": 1.12, "C2–O4": 1.34, "O4–H5": 1.01}, "bader_charge_e": -0.13, "bader_charges_e": {"O1": -1.16, "C2": 1.53, "H3": 0.07, "O4": -1.1, "H5": 0.53}, "work_function_eV": {"the_layer_alone": 3.09, "with_it": 3.61}, "wavenumbers_cm-1": "41 57 74 83 121 131 659 681 995 1108 1253 1347 1721 2777 2986", "to_the_nearest_spectators_Å": ["O1–H(l) 2.57", "O1–H(l) 2.73", "O4–H(l) 2.84"], "structure_Å": "O1 0.00 0.00 4.39; C2 -0.36 -0.36 3.29; H3 -0.28 0.27 2.37; O4 -0.88 -1.58 3.07; H5 -1.05 -1.68 2.08; H(l) -0.89 2.40 4.66; H(l) 1.66 -2.15 4.69; H(l) -3.63 -0.90 3.22"}, "notes": ["So that value says nothing of the layer's effect, and isn't given."], "run_times": ["a search for a fragment's layers with the learned potential PET-MAD (220 atoms): 6,507 s on 16 vCPUs (AMD EPYC).", "anneals by molecular dynamics, and relaxations with a learned potential, and not DFT (160 atoms): 91 s on one shared H100.", "relaxations with a learned potential, and not DFT, 2 runs (160 to 165 atoms): 2 to 3 s each on one shared H100.", "rev-vdW-DF2 relaxation of a slab in our DFT code, 8 runs (160 to 165 atoms): 304 to 1,406 s each on 16 vCPUs (AMD EPYC, Intel Xeon).", "rev-vdW-DF2 single point on a slab in our DFT code, with a search for lower electronic states, 3 runs (160 to 165 atoms): 145 to 4,207 s each on 16 vCPUs (AMD EPYC, Intel Xeon).", "a search for a fragment's poses with the learned potential PET-MAD (105 atoms): 525 s on 16 vCPUs (AMD EPYC).", "a search for a fragment's poses among spectators with the learned potential PET-MAD (165 atoms): 1,336 s on 16 vCPUs (Intel Xeon).", "r²SCAN+rVV10 single point on a slab in our DFT code, with a search for lower electronic states, 2 runs (160 to 165 atoms): 361 to 426 s each on 16 vCPUs (AMD EPYC).", "optB88-vdW single point on a slab in our DFT code, with a search for lower electronic states, 2 runs (160 to 165 atoms): 123 to 168 s each on 16 vCPUs (AMD EPYC).", "RPBE single point on a slab in our DFT code, with a search for lower electronic states, 2 runs (160 to 165 atoms): 110 to 175 s each on 16 vCPUs (AMD EPYC).", "rev-vdW-DF2 force constants of an adsorbate by finite differences in our DFT code (165 atoms): 1,426 s on 16 vCPUs (AMD EPYC)."]}